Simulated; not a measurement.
{"formula": "BaCa(CO3)2", "space_group": "P321", "property": "doping limits", "method": {"name": "r²SCAN supercells of the charged native defects, at one k-point, corrected for their size, and set against HSE06's band edges", "program": "VASP 6.6.1, with our DFT code for the band edges and the permittivity, and pydefect 0.10.1 for the correction", "known_error": "Where two crystals' limits differed by 0.75 eV or more, the one with the lower value had reached the higher measured carrier density in 26 of 26 p-type pairs, mostly against three oxides, and 36 of 47 n-type ones, and in wide gaps the limits can be too hopeful by 0.7 eV or more."}, "notes": ["A limit is the Fermi level at which the first of these native defects costs nothing, and says nothing of whether a dopant dissolves or is shallow.", "The remaining notes are on the crystal's structure and ground state.", "The gap in r²SCAN is typically 20 to 30% too narrow, by our tests."], "caution": "Some of these results are doubtful; see the notes after them.", "values": {"host_band_gap_eV": 6.1, "p_type_limit_above_valence_band_eV": null, "n_type_limit_below_conduction_band_eV": 1.28, "growth_for_these_limits": "the best for each doping", "are_only_lower_bounds": true}, "structure": {"cell": {"a": 8.69, "c": 6.125}, "sites": [["Ba", "3e", 0.3122, 0, 0], ["Ca", "3f", 0.6387, 0, 0.5], ["C", "2c", 0, 0, 0.2656], ["C", "2d", "1/3", "2/3", 0.1833], ["C", "2d", "1/3", "2/3", 0.6439], ["O", "6g", 0.0051, 0.8547, 0.2593], ["O", "6g", 0.1791, 0.6539, 0.1807], ["O", "6g", 0.1902, 0.5139, 0.6401]], "relaxed_in": "r²SCAN", "starting_structure": "a measured one from the Crystallography Open Database"}, "ground_state": {"method": "r²SCAN", "program": "our DFT code", "energy_above_hull_meV_per_atom": 0, "magnetic_order": "none"}, "notes_on_the_results": {"notes": ["The limits are from vacancies of Ba, Ca, C and O; the vacancy of a whole CO₃ ion; interstitial Ba, Ca, C and O; the antisites O on Ba, O on Ca, O on C, Ba on O, Ca on O and C on O. Net charges are in brackets, with any spin. With its electrons paired, each is taken at its usual charges, or, if it has none, at growing charges of both signs, up to one that is too great for it, and beyond 4 only as far as its ions' full charges lead. Unpaired electrons are tried where one of those states has a level for them. A listed state needn't be the defect's stable one anywhere in the gap, and at a high charge may include carriers that the host traps beside it. No molecular ion was calculated as an interstitial. The supercell has 90 atoms, and its images lie 10.6 Å apart. There, at one mean-value k-point, away from Γ, VASP relaxed 138 defect structures with PBEsol, and then, with r²SCAN, each defect's best at each charge that it held. A relaxation stops, often at its first step in the second functional, once it is predicted to gain under 4 meV more in the first or 8 meV in the second, and that gain is counted. One that runs out of steps may have up to 50 meV left. The size correction (after Kumagai and Oba) uses a static permittivity of 7.0 to 7.9 by axis.", "Aligned by the mean electrostatic potential, HSE06's valence-band top lies 0.88 eV below r²SCAN's, and its conduction-band bottom 0.47 eV above r²SCAN's, whose gap is 4.75 eV with the supercell's settings. The chemical potentials are bounded by the crystal's competing phases, calculated in our DFT code with r²SCAN at 0 K, and by O₂ at 1000 K and 1 bar, with free energies from CODATA and the NIST-JANAF tables. Any lower form of its own formula is ignored.", "p-type limit: not settled, since a calculation gave no energy for interstitial C (4+), which might pin first. The structures that did settle put it at 0.54 eV or more, counted from the valence-band top into the gap. With the Fermi level at that value, the CO₃ vacancy (2+) costs nothing. This is with chemical potentials, counted from the elements at 0 K, of −7.06 eV for Ba, −6.97 eV for Ca, −1.89 eV for C and −1.10 eV for O, in equilibrium with O₂ gas at 1000 K and 1 bar, solid BaCO₃ from the Materials Project, solid CaCO₃ from the Materials Project and solid CO₂ from the Materials Project.", "In that growth, with the Fermi level at the valence-band top, the formation energies, in the order in which the donors would pin it, are −1.09 eV for the CO₃ vacancy (2+), −0.25 eV for the O vacancy (2+), −0.22 eV for interstitial Ca (2+), 1.23 eV for Ca on O (4+), 1.89 eV for Ca on O (3+, spin 1/2), 2.56 eV for Ba on O (4+), 1.40 eV for interstitial Ba (2+), 3.04 eV for Ba on O (3+, spin 1/2), 1.36 eV for the O vacancy (+, spin 1/2), 3.16 eV for Ca on O (2+), 4.10 eV for C on O (2+), 4.71 eV for Ba on O (2+), 2.73 eV for the CO₃ vacancy (+, spin 1/2), 4.03 eV for interstitial Ca (+, spin 1/2), 5.11 eV for O on Ba (+, spin 1/2), 5.82 eV for C on O (+, spin 1/2), 6.26 eV for interstitial Ba (+, spin 1/2), 6.77 eV for Ca on O (+, spin 1/2) and 9.10 eV for Ba on O (+, spin 1/2). For a lower form of Ba on O (4+) and a lower form of Ca on O (4+) there is only a rough estimate from PBEsol, by which each would pin the Fermi level later. Around the CO₃ vacancy (2+), its 2 nearest C (at first 2.90 to 3.22 Å away) move by 0.1 to 0.4 Å inwards, its 3 nearest Ba (at first 3.15 Å away) move about 0.1 Å outwards, and its 3 nearest Ca (at first 3.46 Å away) move about 0.25 Å outwards, counted from where the ion's middle was.", "n-type limit: 1.28 eV, counted from the conduction-band bottom into the gap. With the Fermi level there, the Ca vacancy (2−) costs nothing. This is in the growth that favours n-type doping most, with chemical potentials, counted from the elements at 0 K, of −3.66 eV for Ba, −3.57 eV for Ca, 0.00 eV for C and −2.86 eV for O, in equilibrium with elemental C, solid BaCO₃ from the Materials Project, solid CaCO₃ from the Materials Project and solid CaO from the Materials Project.", "In that growth, with the Fermi level at the conduction-band bottom, the formation energies, in the order in which the acceptors would pin it, are −2.56 eV for the Ca vacancy (2−), −2.37 eV for the Ba vacancy (2−), −1.87 eV for interstitial O (2−), −2.38 eV for the C vacancy (4−), −1.20 eV for C on O (3−, spin 1/2), −1.45 eV for C on O (4−), −0.69 eV for the C vacancy (3−, spin 1/2), −0.78 eV for Ca on O (4−), −0.48 eV for O on Ba (3−, spin 1/2), −0.55 eV for O on C (6−), −0.29 eV for Ca on O (5−, spin 1/2), −0.04 eV for O on C (4−), 0.18 eV for Ca on O (3−, spin 1/2), 0.78 eV for O on Ba (4−), 1.74 eV for Ba on O (5−, spin 1/2), 1.45 eV for Ba on O (4−), 1.70 eV for O on Ca (4−), 0.94 eV for C on O (2−), 1.79 eV for O on C (3−, spin 1/2), 0.83 eV for interstitial O (−, spin 1/2), 2.71 eV for O on Ca (3−, spin 1/2), 2.31 eV for O on Ca (2−), 2.49 eV for O on Ba (2−), 2.78 eV for Ca on O (2−), 3.95 eV for O on C (2−), 2.03 eV for C on O (−, spin 1/2), 2.05 eV for the Ba vacancy (−, spin 1/2), 5.56 eV for Ba on O (2−), 2.93 eV for the Ca vacancy (−, spin 1/2), 3.96 eV for Ca on O (−, spin 1/2), 5.86 eV for O on Ca (−, spin 1/2), 6.33 eV for Ba on O (−, spin 1/2) and 6.60 eV for O on C (−, spin 1/2). Where a defect costs more at a greater charge, by these energies it never takes that charge with the Fermi level in the gap. For a lower form of O on Ba (4−), a lower form of O on C (2−) and a lower form of Ba on O (2−) there is only a rough estimate from PBEsol, by which each would pin the Fermi level later. Around the Ca vacancy (2−), its 8 nearest O (at first 2.37 to 2.58 Å away) move by 0.2 to 0.5 Å outwards.", "HSE06 often falls short in a gap this wide. DD-RSH-CAM, a hybrid whose exact exchange follows the crystal's screening in r²SCAN, puts the band edges 9.0 eV apart, by our DFT code and without spin–orbit coupling. In oxides that is often 0.5 eV or more too wide. With its edges in place of HSE06's, the same defects would give an n-type limit of 2.29 eV. That can't be trusted across so large a difference, but the limits from HSE06 are probably too hopeful.", "O on Ba (2+), O on Ca (2+), O on Ca (+), O on C (2+), O on C (+), C on O (4+) and C on O (3+) are left out, since each doesn't hold that charge here, and takes electrons from the valence band or from distant atoms. Ba on O (3−) is left out, since it doesn't hold that charge here, and gives electrons to the conduction band or to distant atoms. O on Ba (−) and O on C (5−) are left out, since each gave no energy, so a limit may in truth lie deeper in the gap. Whether a defect holds a charge was tested only in PBEsol or r²SCAN, so a state that is left out might be held with the Fermi level between r²SCAN's band edge and HSE06's. One of the runs for each of Ba on O (4+), Ca on O (4+), C on O (2+), C on O (4+), O on Ba (2−), O on Ca (4−) and O on C (4−) gave no usable energy, so a cheaper form may have been missed. A hole or an electron in a wide orbital that is made of a band's own states is taken to move with that band's edge from r²SCAN to HSE06. The formation energies above include that change, which is 0.88 eV for the Ca vacancy (−, spin 1/2).", "Another form of this crystal is 3 meV per atom lower, so this one may be unstable to a distortion that this supercell can't hold."]}, "run_times": {"this_property": ["Our DFT code, r²SCAN single point (30 atoms, 36 k-points): 22 s on 4 vCPUs (AMD EPYC).", "Our DFT code, HSE06 single point (30 atoms, 18 k-points): 71 s on 16 vCPUs (AMD EPYC).", "Our DFT code, r²SCAN single point with band energies (30 atoms, 60 k-points, bands at 4 k-points): 23 s on 4 vCPUs (AMD EPYC).", "Our DFT code, r²SCAN DFPT Γ-point phonons, permittivity and Born charges with their ground state (30 atoms, 36 k-points, further k-points of its own for the field's response): 93 s on 16 vCPUs (AMD EPYC).", "pydefect, finite-size charge corrections, 179 runs: 2 to 4 s each on 4 vCPUs, summing to 6.4 min.", "Our DFT code, r²SCAN DFPT permittivity and Born charges with their ground state (30 atoms, 36 k-points, further k-points of its own for the field's response): 24 s on 16 vCPUs (AMD EPYC).", "Our DFT code, RPA@r²SCAN dielectric matrix at one q-point with its ground state (30 atoms, 2 k-points, 1,671 empty bands, 150 eV screening cutoff): 65 s on 16 vCPUs (AMD EPYC).", "Our DFT code, DD-RSH-CAM single point (30 atoms, 18 k-points): 83 s on 16 vCPUs (AMD EPYC).", "Its runs, timed or not, include those on the perfect crystal, and any on an element, but not those behind its hull of competing phases."]}}